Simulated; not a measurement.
{"formula": "Al5C3N", "space_group": "P6_3mc", "property": "self-trapping of a carrier as a small polaron", "of": {"carrier": "hole"}, "method": {"name": "r²SCAN supercell at one k-point, searched from several distortions in PBEsol, with the carrier's self-interaction avoided by taking its energy from an orbital of the distorted, neutral cell and its forces from a run with a twentieth of it", "program": "VASP 6.6.1, with our DFT code for the permittivities", "known_error": "In 34 cases in oxides and halides, of which only three were free holes, it agreed with measurement on whether a carrier traps itself."}, "notes": ["A starting distortion around a single atom was calculated for C and N, and for no other element.", "Only a few of the crystal's bonds and sites were distorted, so a trap elsewhere isn't ruled out.", "The remaining notes are on the crystal's structure and ground state.", "A real form can lie above another if it is made at high pressure or temperature. DFT can also misrank two forms, as r²SCAN puts rutile above anatase, and hcp Co above bcc.", "The gap in r²SCAN is typically 20 to 30% too narrow, by our tests."], "caution": "The crystal's structure or ground state is in some doubt; see the notes after the results.", "structure": {"cell": {"a": 3.289, "c": 21.682}, "sites": [["Al", "2a", 0, 0, 0], ["Al", "2a", 0, 0, 0.1883], ["Al", "2b", "1/3", "2/3", 0.0846], ["Al", "2b", "1/3", "2/3", 0.3028], ["Al", "2b", "1/3", "2/3", 0.8946], ["C", "2a", 0, 0, 0.0985], ["C", "2a", 0, 0, 0.3455], ["C", "2b", "1/3", "2/3", 0.9817], ["N", "2b", "1/3", "2/3", 0.218]], "relaxed_in": "r²SCAN", "starting_structure": "a measured one from the Crystallography Open Database"}, "values": {"trapping_energy_eV": 0.0}, "ground_state": {"method": "r²SCAN", "program": "our DFT code", "energy_above_hull_meV_per_atom": 55, "magnetic_order": "none"}, "notes_on_the_results": {"notes": ["The supercell has 126 atoms, and its images lie 8.7 Å apart. In that cell, at one mean-value k-point, away from Γ, VASP relaxed four starting distortions with PBEsol, in which none bound the hole, and then the likeliest of them with r²SCAN. In r²SCAN, at that k-point, the undistorted cell's highest filled orbital is 92% on C and 8% on Al, counting only what lies within spheres about the atoms.", "No self-trapped hole was found. From the likeliest starting structure it spread too far to count as localised in both functionals, even when the forces that it exerts on the atoms were artificially increased. So the trapping energy is given as 0. A large polaron, wider than the cell, isn't ruled out.", "The remaining notes are on the crystal's structure and ground state.", "Another structure of this formula, one from the Materials Project in space group P6_3/mmc, lies 9 meV per atom below the crystal."]}, "run_times": {"this_property": ["Our DFT code, r²SCAN single point (18 atoms, 98 k-points): 10 s on 4 vCPUs (AMD EPYC).", "Our DFT code, r²SCAN DFPT Γ-point phonons, permittivity and Born charges with their ground state (18 atoms, 128 k-points, further k-points of its own for the field's response): 39 s on 16 vCPUs (AMD EPYC).", "pydefect, finite-size charge corrections, 2 runs: 3 to 4 s each on 4 vCPUs (AMD EPYC)."]}}